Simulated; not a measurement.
{"formula": "Ba2CuFe2F14", "space_group": "C2/c", "property": "refractive index and optical absorption", "method": {"name": "r²SCAN+U by independent particles, moved to HSE06's gap, without excitons, local fields, phonons or spin–orbit coupling", "program": "dft", "known_error": "Our tests don't cover a spectrum that fails its checks."}, "notes": ["In a magnet one shift for all transitions is crude, and those within an ion's own shell, which colour many such crystals, are missing.", "HSE06 can hold up moments and open a false gap in a compound that is really a metal, as many with one d electron or a mixed valence are.", "Coordinates of k are in the reciprocal axes of the conventional cell.", "The remaining notes are on the crystal's structure and ground state.", "r²SCAN+U can choose the wrong magnetic order, or give one to a crystal that really has none."], "caution": "Some of these results are doubtful; see the notes after them.", "structure": {"cell": {"a": 13.963, "b": 5.136, "c": 15.174, "beta": 93.85}, "sites": [["Ba", "8f", 0.181, 0.4916, 0.1245], ["Cu", "4a", 0, 0, 0], ["Fe", "8f", 0.1175, 0.5061, 0.3749], ["F", "8f", -0.0052, 0.4662, 0.833], ["F", "8f", 0.0771, 0.0396, 0.1037], ["F", "8f", 0.0693, 0.3105, 0.4795], ["F", "8f", 0.1446, 0.2126, 0.315], ["F", "8f", 0.1, 0.1907, 0.9443], ["F", "8f", 0.1814, 0.2998, 0.7884], ["F", "8f", 0.2352, 0.4818, 0.4414]], "relaxed_in": "r²SCAN+U (U = 2.5 eV on Fe)", "starting_structure": "a calculated one from the Materials Project"}, "values": {"refractive_index_at_589_nm": null, "onset_of_direct_absorption_at_1_per_μm_eV": null}, "ground_state": {"method": "r²SCAN+U", "program": "dft", "energy_above_hull_meV_per_atom": 45, "magnetic_order": "ferrimagnetic", "kind_of_order_is_decided_in_this_method": false}, "notes_on_the_results": {"notes": ["The unshifted direct gap is under 0.15 eV. The dipoles grow as one over that gap, and a shift doesn't shrink them, so the absorption near the edge can be far too high. So none of the figures in these notes is given as a value.", "Optical spectrum by independent particles, in the DFT code with r²SCAN+U, without excitons, local fields, phonons or spin–orbit coupling. Every transition is moved up by 0.07 eV, which makes the least direct gap 0.14 eV, as in HSE06. That is also its band gap, to within 0.02 eV.", "The transition across r²SCAN+U's least direct gap, at a point near k = (0.18, 0.3, 0.01), is weak: its Kane energy 2|p|²/m is 0.02 eV, as a mean over polarisations. That is summed over the 2 transitions within about 0.03 eV of the lowest. No transition at that point up to 3.0 eV higher has a mean Kane energy of 1 eV. But absorption is strong just above that gap, from transitions at other k-points, so this one doesn't describe the edge, which is given no Kane energy.", "Averaged over polarisations, absorption reaches 1 per μm (10⁴ cm⁻¹) at 0.14 eV, which is 0.01 eV above the band gap of 0.13 eV, and 10 per μm at 0.18 eV. At 589 nm (2.10 eV) it is 4.6 per μm.", "The polarisations' onsets lie close together: their spread, from where one reaches 1 per μm to where all do, is 0.04 eV.", "Up to 7 eV, the mean ε₂, smoothed by 0.1 eV, has 7 peaks, of which the lowest in energy and the most prominent are 35 at 0.2 eV, 1.4 at 0.8 eV, 1.7 at 1.9 eV and 2.5 at 3.6 eV.", "With the ions held, the mean permittivity is 35.98 in the static limit, for a long-wave index of 6.00 and a birefringence of 4.422. At 589 nm the mean refractive index is 1.58 (1.35 at 28° from c, 1.40 along b and 1.93 at 32° from a), with a birefringence of 0.575. That photon's energy lies above the direct gap, so the index there is the real part of a complex one, and can change fast with the wavelength. The mean index doesn't rise from 656 nm to 486, where it is 1.99 and 1.71, so it has no Abbe number.", "Sunlight (AM1.5G) offers 69.0 mA/cm² above the band gap of 0.13 eV, of which a film 500 nm thick on a mirror, with no reflection at its front, absorbs 55.6. With only the radiative loss of a perfect absorber with that gap, the film's efficiency would be 0.2%.", "The remaining notes are on the crystal's structure and ground state.", "The crystal's relaxation moved far from the starting structure.", "The magnetic order is undecided, since the lowest states are too close to rank with confidence.", "The crystal has moments on Cu, which has no U, and in our tests on such compounds so narrow a gap in r²SCAN+U was typically a seventh of HSE06's."]}, "run_times": {"this_property": ["HSE06 single point with band energies, 4 runs (38 atoms, 15 k-points, spin-polarised): from 70 s (bands at 7 k-points) to 1.7 min (bands at 15 k-points) on 32 vCPUs (AMD EPYC), summing to 5.3 min.", "PBEsol+U single point, 6 runs (38 atoms, 9 k-points, spin-polarised): 18 to 40 s each on 4 vCPUs, summing to 2.9 min.", "PBEsol+U search for the lowest filling of the orbitals (38 atoms, 9 k-points, spin-polarised, light settings): 6.7 min on 4 vCPUs (Intel Xeon).", "r²SCAN+U single point with independent-particle optics (38 atoms, 180 k-points, 90-point k-mesh for the optics, 331 bands, k·p interpolation between the k-points, spin-polarised): 3.9 min on 16 vCPUs (AMD EPYC).", "r²SCAN+U single point with independent-particle optics (38 atoms, 180 k-points, 1 k-point for the optics, 84 empty bands, spin-polarised): 6.3 min on 16 vCPUs (AMD EPYC).", "Together these used 6.2 vCPU-hours."]}}